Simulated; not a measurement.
{"formula": "Y2Ru", "space_group": "P-62m", "property": "electric field gradients and quadrupole couplings", "method": {"name": "r²SCAN", "program": "dft", "known_error": "In our tests on 74 crystals, 83 quadrupole couplings of various elements lay typically 10% from the measured ones, and within 25% four times in five, though small ones can be far off."}, "notes": ["The gradients are for atoms at rest. Vzz is the tensor's principal value of largest size. A coupling is the size of eQVzz/h, for the isotope's tabulated quadrupole moment Q (Stone, IAEA, INDC(NDS)-0833, 2021). A site's number counts its element's sites in the structure's order."], "caution": "Some of these results are doubtful; see the notes after them.", "values": {"sites": {"Y1": {"Vzz_1e21_V_per_m2": -4.77, "asymmetry": 0.45}, "Y2": {"Vzz_1e21_V_per_m2": 0.89, "asymmetry": 0.69}, "Ru1": {"Vzz_1e21_V_per_m2": 8.13, "asymmetry": 0.0, "Vzz_axis": "along c", "isotope": "101Ru", "quadrupole_coupling_size_MHz": 90.5, "highest_NQR_line_MHz": 27.1}, "Ru2": {"Vzz_1e21_V_per_m2": -0.59, "asymmetry": 0.0, "Vzz_axis": "along c", "isotope": "101Ru", "quadrupole_coupling_size_MHz": 6.61, "highest_NQR_line_MHz": 1.98}}}, "structure": {"cell": {"a": 7.645, "c": 4.24}, "sites": [["Y", "3f", 0.4128, 0, 0], ["Y", "3g", 0.7431, 0, 0.5], ["Ru", "1a", 0, 0, 0], ["Ru", "2d", "1/3", "2/3", 0.5]], "relaxed_in": "r²SCAN", "starting_structure": "a calculated one from the Alexandria database"}, "ground_state": {"method": "r²SCAN", "program": "dft", "energy_above_hull_meV_per_atom": 61, "magnetic_order": "none"}, "notes_on_the_results": {"notes": ["By Löwdin's projections, Ru1's d orbitals hold 7.63 electrons, and dxy + dx²−y² − (dxz + dyz)/2 − dz² is −0.02, with z along the axis of Vzz; Ru2's d orbitals hold 7.66 electrons, and dxy + dx²−y² − (dxz + dyz)/2 − dz² is +0.05, with z along the axis of Vzz. These counts move charge from anions to cations, so they compare only between sites with like neighbours, and to about 0.03 electron. A positive imbalance makes Vzz more positive, but uneven p orbitals, which aren't counted, often outweigh it.", "At Y1 and Y2, a coarser mesh of k-points may change the gradient by up to a quarter, or by 0.04 × 10²¹ V/m² where it is small.", "The remaining notes are on the crystal's structure and ground state.", "Another structure of this formula, one from Alexandria in space group I4/mcm, lies 30 meV per atom below the crystal."]}, "run_times": {"this_property": ["r²SCAN single point with electric field gradients (9 atoms, 2,299 k-points): 36 s on 16 vCPUs (Intel Xeon).", "r²SCAN single point with electric field gradients (9 atoms, 1,215 k-points): 88 s on 4 vCPUs (Intel Xeon).", "r²SCAN single point (9 atoms, 588 k-points): 71 s on 4 vCPUs (Intel Xeon).", "Together these used 20 vCPU-minutes."]}}